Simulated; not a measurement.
{"reaction": "AsH2(OtBu) → AsH2 + OtBu", "what": "Loss of OtBu from (tert-butoxy)arsine as a radical, in the gas", "ligands": {"OtBu": "tert-butoxo"}, "about": "Each species is calculated as one uncharged molecule in vacuum, in its lowest form found, whatever its form in a real solid, liquid or vapour. Molecules are chosen to fill series, and some have never been made.", "series": ["Loss of OtBu from MH2(OtBu) as a radical, in the gas", "Loss of X from AsH2X as a radical, in the gas", "Loss of OtBu from As(OtBu)Z2 as a radical, in the gas"], "method": {"program": "The DFT code, in Gaussian basis sets, with all electrons and scalar relativity (X2C).", "structures": "Shapes, conformers and spins were searched with the learned potential OrbMol-v2. The lowest few of each spin were then relaxed in PBE0-D3(BJ), which also gave the harmonic vibrations. That used x2c-TZVPPall on C and H, and the energies' basis on other atoms.", "energies": "Single points on those structures, each with a search for lower electronic states, in x2c-TZVPPall (quadruple zeta from K on) with added diffuse functions, and with no counterpoise correction. Open shells are unrestricted, and so is a singlet where that lowers it. Each species has the spin that is lowest in ωB97M-V, which is the main method. ωB97M(2) is a double hybrid.", "CCSD(T)": "On restricted Hartree–Fock orbitals, in x2c-TZVPPall, plus MP2's change on going to x2c-QZVPPall with added diffuse functions. Hf to Hg instead have cc-pwCVTZ-PP and cc-pwCVQZ-PP, with core potentials. The valence is correlated, with any shells just under it, and the rest is frozen. It isn't extrapolated to a complete basis.", "thermal_terms": "An ideal gas at 1 bar, of rigid rotors with PBE0-D3(BJ)'s unscaled harmonic vibrations. The entropy of modes under about 100 cm⁻¹ is damped by Grimme's formula. Only one conformer counts, so entropies and free energies of floppy molecules are rough. All the methods share these terms, and the spin–orbit shift.", "charges_and_bond_orders": "Intrinsic charges and spin populations come from the DFT code's own form of intrinsic atomic orbitals, and bond orders are Wiberg–Mayer indices in similar orbitals.", "spin_orbit_coupling": "Only degenerate radicals' first-order lowering is counted, from their PBE0 orbitals, or for a free atom from the DFT code's built-in PBE atom."}, "check_against_measurements": "This reaction counts as unchecked, as the check had too few cases like it. On 36 measured main-group bond enthalpies (nearly all to H, halogens or alkyls, and none of them to Ga or In), ωB97M-V is off by a mean of 10 kJ/mol (3.1%), and passes the marks that were set beforehand.", "check_of_the_search": "Of 139 random reactions that were searched again, with 2.5 times the effort and other random starts, 0 of 263 species and 2 of 32 saddles came out over 4 kJ/mol lower. The largest fall in a barrier was 41 kJ/mol (13%). The reaction enthalpies moved by a mean of 0.1 kJ/mol (0.04%). That leaves out 1 whose repeat hadn't ended.", "products_less_reactants": {"enthalpy_at_298_K_kJ_per_mol": {"ωB97M-V": 270.4, "PBE0-D3(BJ)": 261.2, "r²SCAN-D4": 252.6, "ωB97M(2)": 281.9, "CCSD(T)": 277.3}, "agreement": "The 5 values agree on its sign. They span 29 kJ/mol, or 11% of ωB97M-V's.", "its_parts_kJ_per_mol": {"ωB97M-V electronic energy": 284.3, "spin–orbit shift": -0.8, "PBE0-D3(BJ) zero-point energy": -18.0, "heating to 298 K": 4.9}, "PBE0-D3(BJ)_entropy_at_298_K_J_per_mol_K": 166, "ωB97M-V_Gibbs_energy_at_1_bar_kJ_per_mol": {"298 K": 221, "500 K": 186, "700 K": 152}, "D3(BJ)_dispersion's_part_of_PBE0's_value_kJ_per_mol": 11.8}, "the_broken_bond_in_PBE0-D3(BJ)": {"ligand": "OtBu", "distances_Å": {"As–O": 1.782}, "bond_order": 0.85, "relaxed_force_constant_N_per_m": 347, "ligand's_intrinsic_charge_e": -0.39, "ligand's_Bader_charge_e": -0.59, "electronic_energy_to_part_the_unrelaxed_fragments_kJ_per_mol": 282, "their_relaxation_afterwards_kJ_per_mol": {"the rest": 0, "the ligand": -7}}, "ceilings_on_the_rate": {"method": "A rough ceiling, as no path was searched: the equilibrium constant, times the rate at which the two products would rejoin if every collision of hard spheres 5 Å across did so, and at most kT/h. A barrier to rejoining, a change of spin or the need to line up makes the real rate lower, perhaps by powers of ten. It's the forward rate alone, in the high-pressure limit, so a small molecule at a reactor's pressure can be far slower, and a surface far faster. The rates aren't checked against measurements, and an error of 10 kJ/mol changes one 8-fold at 300 °C. The methods share their entropies, whose error can be tenfold too, and isn't in the spread.", "200 °C": {"log10_of_the_rate_per_s": {"ωB97M-V": -11.3, "PBE0-D3(BJ)": -10.3, "r²SCAN-D4": -9.3, "ωB97M(2)": -12.6, "CCSD(T)": -12.1}, "spread_across_methods_in_powers_of_ten": 3.2, "in_ωB97M-V": {"set_by": "the products' parting", "ΔH_kJ_per_mol": 270, "log10_of_the_prefactor_of_exp(−ΔH/RT)_per_s": 18.5}}, "300 °C": {"log10_of_the_rate_per_s": {"ωB97M-V": -6.1, "PBE0-D3(BJ)": -5.3, "r²SCAN-D4": -4.5, "ωB97M(2)": -7.1, "CCSD(T)": -6.7}, "spread_across_methods_in_powers_of_ten": 2.7, "in_ωB97M-V": {"set_by": "the products' parting", "ΔH_kJ_per_mol": 269, "log10_of_the_prefactor_of_exp(−ΔH/RT)_per_s": 18.5}}, "400 °C": {"log10_of_the_rate_per_s": {"ωB97M-V": -2.4, "PBE0-D3(BJ)": -1.7, "r²SCAN-D4": -1.1, "ωB97M(2)": -3.3, "CCSD(T)": -3.0}, "spread_across_methods_in_powers_of_ten": 2.3, "in_ωB97M-V": {"set_by": "the products' parting", "ΔH_kJ_per_mol": 269, "log10_of_the_prefactor_of_exp(−ΔH/RT)_per_s": 18.4}}}, "species": [{"species": "AsH2(OtBu)", "name": "(tert-butoxy)arsine", "formula": "C4H11AsO", "spin": "singlet", "starts_relaxed": {"by the learned potential": 32, "by DFT, until clearly higher": 3}, "in_PBE0-D3(BJ)": {"bonds_to_the_centre": [{"ligand": "H", "count": 2, "distances_Å": {"As–H": 1.532}, "bond_order": 0.95, "relaxed_force_constant_N_per_m": 262, "ligand's_intrinsic_charge_e": -0.06}, {"ligand": "OtBu", "count": 1, "distances_Å": {"As–O": 1.782}, "bond_order": 0.85, "relaxed_force_constant_N_per_m": 347, "ligand's_intrinsic_charge_e": -0.39}], "angles_degrees": {"H–As–H": [90], "H–As–O": [100]}, "centre's_charge_e": {"intrinsic": 0.51, "Bader": 1.18}, "dipole_moment_D": 1.41, "highest_filled_level_eV": -7.56, "orbital_gap_eV": 7.15, "zero_point_energy_kJ_per_mol": 371.3, "entropy_at_298_K_J_per_mol_K": 382, "strongest_harmonic_infrared_bands_[cm⁻¹,km/mol]": [[956, 130], [1212, 110], [2126, 116], [2136, 143], [3138, 84]], "atoms_Å": "As 0.000 0.000 0.000; H -0.347 -1.313 0.710; H 1.376 -0.559 -0.376; C -1.630 -1.049 -3.584; C -0.998 -1.471 -2.268; C 0.350 -2.124 -2.517; C -1.927 -2.410 -1.514; O -0.858 -0.236 -1.544; H -1.819 -1.918 -4.217; H -2.576 -0.539 -3.399; H -0.970 -0.365 -4.117; H 0.808 -2.468 -1.588; H 1.031 -1.423 -3.002; H 0.229 -2.991 -3.168; H -1.499 -2.704 -0.554; H -2.887 -1.926 -1.333; H -2.100 -3.319 -2.092"}}, {"species": "AsH2", "name": "arsenic dihydride", "formula": "H2As", "spin": "doublet", "⟨S²⟩_in_ωB97M-V": 0.753, "starts_relaxed": {"by the learned potential": 8, "by DFT, until clearly higher": 3}, "in_PBE0-D3(BJ)": {"bonds_to_the_centre": [{"ligand": "H", "count": 2, "distances_Å": {"As–H": 1.523}, "bond_order": 1.0, "relaxed_force_constant_N_per_m": 280, "ligand's_intrinsic_charge_e": -0.01}], "angles_degrees": {"H–As–H": [91]}, "centre's_charge_e": {"intrinsic": 0.02, "Bader": 0.55}, "centre's_intrinsic_spin_population": 1.05, "dipole_moment_D": 0.19, "highest_filled_level_eV": -6.86, "orbital_gap_eV": 3.76, "zero_point_energy_kJ_per_mol": 32.2, "entropy_at_298_K_J_per_mol_K": 225, "strongest_harmonic_infrared_bands_[cm⁻¹,km/mol]": [[1001, 18], [2181, 99], [2194, 110]], "atoms_Å": "As 0.000 0.000 0.000; H -0.343 -0.314 1.450; H 1.233 -0.890 0.081"}}, {"species": "OtBu", "name": "tert-butoxyl radical", "formula": "C4H9O", "smiles": "CC(C)(C)[O]", "spin": "doublet", "⟨S²⟩_in_ωB97M-V": 0.754}], "run_times": ["search over shapes, conformers and spins, with the learned potential OrbMol-v2, 3 runs (3 to 17 atoms): 10 to 120 s each on 4 vCPUs (AMD EPYC, Intel Xeon).", "PBE0-D3(BJ) relaxations and vibrations, in the DFT code (17 atoms): 175 s on 8 vCPUs (AMD EPYC).", "single points in four functionals, with PBE0's charges and bond orders, in the DFT code (17 atoms): 88 s on 8 vCPUs (AMD EPYC).", "PBE0-D3(BJ) relaxations and vibrations, in the DFT code, 2 runs (3 to 14 atoms): 29 to 50 s each on 4 vCPUs (AMD EPYC).", "single points in four functionals, with PBE0's charges and bond orders, in the DFT code, 2 runs (3 to 14 atoms): 12 to 85 s each on 4 vCPUs (AMD EPYC).", "CCSD(T) in a triple-zeta basis, and MP2 in a quadruple-zeta one, in the DFT code, 2 runs (14 to 17 atoms): 158 to 193 s each on 16 vCPUs (AMD EPYC).", "CCSD(T) in a triple-zeta basis, and MP2 in a quadruple-zeta one, in the DFT code (3 atoms): 5 s on 4 vCPUs (AMD EPYC).", "PBE0-D3(BJ) single points of the two unrelaxed fragments, in the DFT code (14 atoms): 9 s on 4 vCPUs (AMD EPYC)."]}